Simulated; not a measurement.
{"film": "amorphous In–Ga–Zn oxide (In:Ga:Zn = 1:3:2)", "defect": "one added H", "method": "Plane-wave PAW DFT in VASP 6.6.1, with the potentials In_d, Ga_d_GW, Zn, O and H, at 450 eV, in a periodic amorphous cell of about 72 metal atoms, made self-consistent at the one k-point (¼, ¼, ¼). Each run begins with a rough one in PBEsol, which in a charged cell gives a BRMIX warning, as it starts from neutral atoms. Every run is a single point at a structure that r²SCAN relaxed in our DFT code, in a cell that a learned potential had quenched. A defect's structure is a minimum from a search about one site. It needn't be the lowest there, nor its charge the stable one. The cell has one defect for about 100 O, and a uniform background cancels any charge. Its O are matched to the perfect film's by the least movement, which also names any vacant site, and a distance from the defect is from the nearest of that site and its H. r²SCAN and LAK are meta-GGAs, and HSE06 is a screened hybrid. A quadrupole coupling, as NMR sees it, is C_Q = eQV_zz/h, where V_zz is the largest principal value in size of the electric field gradient at the nucleus, with the atoms at rest and no spin. η is that tensor's asymmetry, from 0 to 1, and near 1 the sign of C_Q means little. Q is 2.85783 for ²H, −25.58 for ¹⁷O, 772 for ¹¹⁵In, 107 for ⁷¹Ga and 122 for ⁶⁷Zn, in mb (Pyykkö, Mol. Phys. 116, 1328, 2018), the last good to 8%. The cores are frozen, so their polarisation is left out. The atoms described are any H, any hydroxyl's O, the nearest metal to any H on metal and, where electrons are trapped, the nearby metal or pair of metals whose spheres gain most s electrons in r²SCAN. Beside an H, those must also match the metals that hold the electrons in our DFT code. If that leaves no O or no metal, the most changed one is added, which is that within 4 Å whose 1s level the defect moves most, up or down. In, Ga and Zn count as bonded to O within 2.65, 2.35 and 2.5 Å, and to H within 2.45, 2.2 and 2.25, and H to O within 1.3.", "film's_making": "The film is modelled by 8 cubic, periodic and stoichiometric cells of 168 atoms, with no surface and no hydrogen of their own. A learned potential cooled each from a melt, at 10 K/ps from 1,900 to 700 K, at no pressure. r²SCAN relaxed the cells to zero pressure, though a cube keeps a shear stress of about 1 GPa, and aged them: it put a vacancy (neutral, and +2) or a proton at each O, or a hydride beside each metal atom, relaxed, undid that and relaxed again, and kept any form that was over 0.04 eV lower with no O–O or metal–metal bond. A wider search can still find lower ones. A sputtered or ALD film isn't made so, and its structure may differ.", "known_errors": "Against PySCF's r²SCAN with all electrons in 11 small molecules, the gradients at In, Ga and Zn were on average 10 to 12% too small with the usual potentials, and 2 to 4% with semicore ones, which free the next s and p shells. With either they were about 4% too small at O, and 3% too large at H. In four cells of amorphous InGaZnO₄, semicore potentials raised In's by 10%, Ga's by 9% and Zn's by 4%. No value here is corrected for that. In five defects' cells with the usual potentials, a cutoff of 600 eV or four k-points moved an element's in r²SCAN by under 1% on average. No larger cell was tried, and no second code has repeated a film.", "lab_check": "Against seven measured couplings of Zn, Ga and O in crystalline oxides and hydroxides, r²SCAN's median miss was 20%, which misses our bar of 15%, LAK's 20% and HSE06's 18%. r²SCAN's were 20 to 26% too small at three Ga, 43% at the one Zn, and up to 17% too large at three O. With semicore potentials, which we tried afterwards, its median miss was 18%. We found none at In or H, or in a film.", "series": "Quadrupole couplings: added H atoms in amorphous In–Ga–Zn oxide (In:Ga:Zn = 1:3:2)", "cell": {"name": "cell 4, site 130", "atoms_with_no_defect": "In12 Ga36 Zn24 O96", "side_Å": 12.92, "film's_density_g/cm³": 5.48}, "charge": "+1", "hydrogen_is": "a hydroxyl", "atoms_within_4_Å_of_the_defect_or_described_below,_by_their_numbers_in_this_cell,_xyz_in_Å": "H 168: 0.00 0.00 0.00; O 100: 0.42 -0.31 0.82; O 80: -0.83 1.44 -1.49; Zn 60: -2.21 0.84 -0.28; Zn 68: -0.98 -1.39 1.83; In 8: 1.58 1.28 1.62; O 72: -2.43 -0.89 0.55; Zn 70: 2.48 -1.18 0.08; O 95: -1.63 1.95 1.26; O 131: 2.13 -0.60 -1.83; O 155: -1.03 -1.26 -2.46; Zn 50: 1.86 1.32 -2.02; Ga 42: -1.15 0.46 -3.02; O 161: 2.77 1.75 -0.14; O 136: 3.05 -0.19 1.66; O 130: 1.95 -2.98 0.38; In 3: 1.08 -2.13 -2.75; Zn 59: -0.53 3.34 -1.72; O 120: 1.06 3.30 1.80; Ga 38: -0.71 3.25 2.17; O 154: -1.83 -0.63 3.49", "nuclei": [{"nucleus": "²H of atom 168", "is": "a hydroxyl's H", "neighbours_(and_how_many_O_each_metal_has)": "nearest O at 0.971 and 2.23 Å; its O has Zn at 2.04 Å (4 O), In at 2.13 Å (5 O), Zn at 2.36 Å (5 O)", "C_Q_MHz": {"r²SCAN": 0.283, "LAK": 0.283, "HSE06": 0.284}, "η": {"r²SCAN": 0.04, "LAK": 0.04, "HSE06": 0.04}}, {"nucleus": "¹⁷O of atom 100", "is": "a hydroxyl's O", "neighbours_(and_how_many_O_each_metal_has)": "Zn at 2.04 Å (4 O), In at 2.13 Å (5 O), Zn at 2.36 Å (5 O); H at 0.971 Å", "from_the_defect_Å": 0.97, "in_the_perfect_film": "Zn at 1.97 Å (4 O), Zn at 2.00 Å (4 O), Zn at 2.07 Å (4 O), In at 2.09 Å (5 O)", "moved_from_there_Å": 0.14, "in_the_perfect_film_in_r²SCAN": {"C_Q_MHz": -2.39, "η": 0.52}, "C_Q_MHz": {"r²SCAN": -5.97, "LAK": -6.27, "HSE06": -5.98}, "η": {"r²SCAN": 0.77, "LAK": 0.69, "HSE06": 0.79}}, {"nucleus": "⁶⁷Zn of atom 60", "is": "the most changed metal within 4 Å", "neighbours": "O at 1.94, 1.94, 1.98 and 2.07 Å; nearest metal Ga at 2.97 Å", "from_the_defect_Å": 2.38, "in_the_perfect_film": "O at 1.91, 1.96, 2.00 and 2.02 Å; nearest metal Zn at 2.83 Å", "moved_from_there_Å": 1.11, "in_the_perfect_film_in_r²SCAN": {"C_Q_MHz": -21.7, "η": 0.21}, "C_Q_MHz": {"r²SCAN": -18.3, "LAK": -18.6, "HSE06": -18.9}, "η": {"r²SCAN": 0.77, "LAK": 0.77, "HSE06": 0.74}}], "other_atoms_within_4_Å": {"columns": "the atom (and its neighbours), its distance from the defect in Å, C_Q in MHz in the perfect film in r²SCAN, the same here in r²SCAN, LAK and HSE06, and η here in r²SCAN", "rows": ["O 80 (GaZn2, was GaZn3) 2.23 -1.75 2.64 2.44 2.79 0.77", "Zn 68 (4 O) 2.50 24.4 -20.6 -20.9 -21.5 0.84", "In 8 (5 O) 2.60 -231 -264 -260 -279 0.66", "O 72 (GaZn2, was InGaZn2) 2.64 -3.99 4.52 4.16 4.68 0.47", "Zn 70 (5 O, was 4 O) 2.75 18.6 29.6 30.4 30.3 0.35", "O 95 (InGaZn) 2.84 4.35 4.69 4.36 4.90 0.90", "O 131 (InGaZn2) 2.87 -2.42 2.60 2.40 2.72 0.89", "O 155 (InGa2) 2.95 -4.74 5.26 4.92 5.44 0.86", "Zn 50 (4 O, was 5 O) 3.04 20.2 -28.7 -29.1 -30.0 0.28", "Ga 42 (4 O) 3.27 -11.7 -9.5 -9.5 -9.9 0.85", "O 161 (In2Zn2) 3.28 3.47 3.07 2.90 3.20 0.43", "O 136 (In3Zn) 3.48 2.53 2.32 2.08 -2.41 0.91", "O 130 (InGaZn) 3.58 4.08 4.14 3.81 4.37 0.26", "In 3 (5 O) 3.64 -276 -252 -250 -268 0.52", "Zn 59 (5 O) 3.80 21.9 20.7 21.2 21.1 0.80", "O 120 (In2Ga) 3.90 4.55 4.79 4.53 4.92 0.48", "Ga 38 (4 O) 3.97 -15.0 -17.4 -17.4 -18.1 0.97", "O 154 (InZn3) 3.99 -3.15 -3.07 -2.82 -3.33 0.54"]}, "run_times": ["r²SCAN ground state, with core levels and field gradients, in VASP, 2 runs (168 to 169 atoms): 648 to 820 s each on 16 vCPUs (AMD EPYC, Intel Xeon).", "LAK ground state, with core levels and field gradients, in VASP (169 atoms): 1,026 s on 16 vCPUs (Intel Xeon).", "HSE06 ground state, with core levels and field gradients, in VASP (169 atoms): 4,175 s on 16 vCPUs (AMD EPYC)."]}